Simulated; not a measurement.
{"formula": "HgTe", "space_group": "F-43m", "property": "lattice thermal conductivity", "of": {"temperature_K": 300}, "method": {"name": "the phonons' Boltzmann equation with three-phonon, four-phonon and isotope scattering but none by electrons, and wave-like tunnelling between branches, on forces from r²SCAN+rVV10", "program": "The DFT code, phono3py 4.13 and FourPhonon 1.3, with our own scripts for the force constants", "known_error": "In our tests near 300 K, some in PBEsol, crystals that were too anharmonic for this method or had imaginary modes came out at 0.3 to 4 times the measured value."}, "notes": ["The supercells' electrons are smeared by 0.2 eV, which weakens any anomaly that comes from the Fermi surface.", "Wavevectors q are in the reciprocal axes of the conventional cell.", "The values leave out spin–orbit coupling."], "caution": "Some of these results are doubtful; see the notes after them.", "values": {"conductivity_W_per_m_K": null}, "structure": {"cell": {"a": 6.526}, "sites": [["Hg", "4a", 0, 0, 0], ["Te", "4c", 0.25, 0.25, 0.25]], "relaxed_in": "r²SCAN+rVV10", "starting_structure": "a measured one from the Crystallography Open Database"}, "measured": ["The measured thermal conductivity of the lattice is 2.5 W/(m K) (quoted by Toberer et al., Journal of Materials Chemistry, 2011).", "Defects scatter too, so a real sample's value tends to lie below a perfect crystal's."], "ground_state": {"method": "r²SCAN+rVV10", "program": "dft", "energy_above_hull_meV_per_atom": 0, "magnetic_order": "none"}, "notes_on_the_results": {"notes": ["The conductivity isn't settled, since at 300 K the calculated widths of its phonons are on average 10.4% of their frequencies, and we trust this perturbation theory only up to 8%. Without four-phonon scattering, whose calculated rates are unsure once they are so high, the mean width would be 3.9%. The fitted force constants give no imaginary phonon.", "The solution itself came to 0.69 W/(m K), as a mean over directions. That and the figures below may be far off, and count as no values. In our tests, crystals that were too anharmonic mostly came out at 0.4 to 0.9 times their measured conductivities, but CuI at 4 times. The force constants were fitted to the forces in 76 randomly displaced supercells, without the long-range forces of Born charges, which need a gap.", "In r²SCAN+rVV10 the crystal has no gap, or one of under 0.1 eV. Heat that electrons carry, which is most of a good metal's, is left out, and so is their scattering of phonons. In our test, InAs, InSb and black phosphorus, whose calculated gaps are under 0.1 eV, came within 13% of their measured conductivities. Cu, TiC and θ-TaN came within 15% of the lattice's part in published calculations that have that scattering, but W was 4 times as high. Al was about 2 to 3.5 times as high as published even without it.", "The heat capacity is 1.17 MJ/(m³ K). In displacements as large as classical thermal motion's, the cubic forces are 28% of the harmonic ones. The strongest bonds set that figure, which says little of a loosely held atom. Over all the modes, most of which carry little heat, the phonons' widths are on average 10.4% of their frequencies, and would be 3.9% without four-phonon scattering. Four-phonon collisions make 68% of the scattering of those that carry the heat.", "Half of the heat is carried by phonons below 20 cm⁻¹, and nine tenths below 73, in a spectrum that reaches 143 and whose widest gap runs from 90 to 107. Half is carried by free paths of over 9.3 nm, in modes that hold 1.2% of the heat capacity. Half is carried by phonons that are faster than 1.4 km/s, and half by those that live longer than 7.6 ps. These medians follow whichever modes still carry the heat, so more scattering can raise them.", "By frequency, in steps of 10 cm⁻¹ from zero, the shares of the heat are 16, 37, 12, 2, 4, 8, 8 and 8%, with 5% above 80. By branch, counted from the lowest at each wavevector, they are 23, 23, 52, 1, 1 and 1%.", "These are the 8 modes with the largest shares of the heat on this mesh of 9,261 wavevectors, each with its number of equivalent wavevectors, its frequency, speed and lifetime, and their joint share: branch 3 at q = (1/21, 1/21, 1/21), ×8, 13 cm⁻¹, 3.0 km/s, 53 ps, 7.1%; branch 1 at q = (1/7, 1/21, 1/21), ×24, 10 cm⁻¹, 1.4 km/s, 64 ps, 4.0%; branch 3 at q = (2/21, 0, 0), ×6, 13 cm⁻¹, 2.6 km/s, 50 ps, 3.6%; branch 3 at q = (2/21, 2/21, 0), ×12, 20 cm⁻¹, 2.7 km/s, 25 ps, 3.2%; branch 3 at q = (1/7, 1/21, 1/21), ×24, 22 cm⁻¹, 2.7 km/s, 13 ps, 3.0%; branch 2 at q = (2/21, 2/21, 0), ×12, 10 cm⁻¹, 1.4 km/s, 82 ps, 2.9%; branch 2 at q = (1/21, 1/21, 1/21), ×8, 5 cm⁻¹, 1.1 km/s, 150 ps, 2.6%; branch 1 at q = (1/21, 1/21, 1/21), ×8, 5 cm⁻¹, 1.1 km/s, 150 ps, 2.6%. The modes nearest Γ also stand for the longer waves that the mesh misses, so their shares, and those of the lowest frequencies, depend on the mesh. The four-phonon rates are sampled at random, so the lifetime and share of a mode that is scattered mostly that way can be far off.", "It would be the same with one isotope of each element, and 1% lower by relaxation times, which treat every collision as resisting the flow. Tunnelling between modes gives 11% of it, or 0.08 W/(m K), which is left out of the shares of the heat above. Tunnelling isn't calculated again for any figure in grains, with one isotope or without four-phonon scattering. Our own correction for the longest sound waves, which phono3py's mesh samples poorly, gives 9% of the conductivity. In grains of 100 nm, whose walls scatter every phonon, it is 0.53 W/(m K), or 77% as much. No value is given without four-phonon scattering, since it came out over three times as high or unphysical, as can happen where a mode has almost no three-phonon decay on the mesh.", "At 300 K its phonons are strongly damped. Heat then also shifts their frequencies, which is left out, and can change the value by a third or more.", "A separate calculation of its harmonic spectrum, by frozen waves, found no imaginary mode at its own wavevectors.", "The remaining notes are on the crystal's structure and ground state.", "The ground state's bands, in r²SCAN+rVV10, touch or overlap only slightly, and that functional can close a real gap."]}, "run_times": {"this_property": ["Drawing of randomly displaced supercells: 1 s on 4 vCPUs (AMD EPYC).", "r²SCAN+rVV10 single point, 80 runs: from 14 s (18 atoms, 36 k-points) to 3.8 min (30 atoms, 48 k-points) on 16 vCPUs, summing to 76 min.", "phono3py and FourPhonon, phonon Boltzmann transport with three-phonon scattering and randomly sampled four-phonon processes, after a fit of force constants to given forces (2 atoms, 9,261 three-phonon q-points): 90 s on 16 vCPUs (AMD EPYC).", "Together these used 21 vCPU-hours."]}}